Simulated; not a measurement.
{"formula": "Sm4Mg7Ge6", "space_group": "C2/m", "property": "relaxed structure and formation energy", "method": {"name": "r²SCAN", "program": "our DFT code", "known_error": "On compounds of trivalent lanthanides with 4f in the core in our tests, it missed measured volumes by 1.5% and five formation enthalpies by 0.1 eV per atom on average. Its competing phases and elements may have used one too. Put on one zero, their energies agreed within 0.13 meV per atom in nine of ten, but about one magnetic run in fifty ended in another state."}, "notes": ["A learned potential took the relaxation's first steps, and DFT finished it. No distortion of lower symmetry was looked for, except any that an order of spins or orbitals brings, so the crystal may be unstable against one.", "The hull is built from a list of measured and predicted phases of these elements, in the same method. Most of those were relaxed by a learned potential and then loosely by DFT, which in a few left the potential's cell as it was.", "The states at the Fermi level are averaged over about 0.1 eV.", "A label such as Sm1 counts that element's sites, in the structure's order.", "The formation energy is relative to rhombohedral Sm, hcp Mg and diamond Ge.", "Our list of phases has no other structure of this formula, so none was compared.", "Sm is calculated as trivalent, with its 4f electrons held in the core, so their moment and levels are left out. Its PAW file is pslibrary's, regenerated with an added f projector that was set by agreement with VASP.", "Holding 4f in the core leaves false steps in formation energy from one lanthanide to the next. The energy above the hull mostly cancels these steps. A frozen 4f shell overstates the lanthanides' contraction. In our r²SCAN tests against measured cells, insulators' volumes were typically 2% too large with Pr or Nd and 1 to 2% too small with Dy to Tm, against 0.5% too large with Y, La or Lu.", "This is the lowest state found from seven collinear starts."], "values": {"formation_energy_eV_per_atom": -0.641, "energy_above_hull_meV_per_atom": 2, "band_gap_eV": 0.0, "states_at_fermi_level_per_eV_per_atom": 0.41, "unenhanced_sommerfeld_coefficient_mJ_per_K2_per_mol_of_atoms": 0.96, "density_g_per_cm3": 5.28, "volume_Å3_per_atom": 22.35, "magnetic_order_without_4f_moments": "none", "dimensions_of_bonding": 3, "is_polar": false, "nearest_neighbours_Å": {"Mg–Ge": 2.59, "Sm–Ge": 3.05}, "neighbours": {"Sm1": "6 Ge at 3.05 to 3.36 Å and 8 Mg at 3.47 to 3.69 Å", "Sm2": "5 Ge (2 at 3.07, 2 at 3.14 and 1 at 3.15 Å), 7 Mg at 3.30 to 3.45 Å and 2 Sm at 3.84 Å", "Mg1": "4 Ge at 2.89 Å, 4 Mg at 2.98 Å and 4 Sm (2 at 3.32 and 2 at 3.57 Å)", "Mg2": "4 Ge (2 at 2.59, 1 at 2.74 and 1 at 2.91 Å), 2 Mg at 3.23 Å and 3 Sm (2 at 3.30 and 1 at 3.47 Å)", "Mg3": "4 Ge (2 at 2.72, 1 at 2.75 and 1 at 2.78 Å), 3 Mg (2 at 2.98 and 1 at 3.02 Å) and 3 Sm (2 at 3.44 and 1 at 3.45 Å)", "Mg4": "4 Ge (1 at 2.67 and 3 at 2.85 Å), 4 Mg (1 at 2.97, 1 at 3.02 and 2 at 3.23 Å) and 3 Sm (1 at 3.34 and 2 at 3.69 Å)", "Ge1 and Ge3": "5 Mg at 2.72 to 2.91 Å and 4 Sm at 3.07 to 3.36 Å", "Ge2": "4 Mg (2 at 2.59, 1 at 2.67 and 1 at 2.85 Å) and 3 Sm (2 at 3.05 and 1 at 3.09 Å)"}, "shortest_distances_of_other_pairs_Å": {"Ge–Ge": 3.78}, "lowest_mixture_of_other_formulas": [{"formula": "Sm2MgGe2", "space_group": "P4/mbm", "share_of_atoms": 0.588, "formation_energy_eV_per_atom": -0.883, "structure_is_from": "the Materials Project"}, {"formula": "Mg2Ge", "space_group": "Fm-3m", "share_of_atoms": 0.353, "formation_energy_eV_per_atom": -0.351, "structure_is_from": "the Materials Project"}, {"formula": "Mg", "share_of_atoms": 0.059}], "energy_above_that_mixture_meV_per_atom": 2}, "structure": {"cell": {"a": 16.519, "b": 4.383, "c": 12.414, "beta": 122.29}, "sites": [["Sm", "4i", 0.1305, 0, 0.3399], ["Sm", "4i", 0.233, 0, 0.1133], ["Mg", "2a", 0, 0, 0], ["Mg", "4i", 0.1895, 0, 0.6534], ["Mg", "4i", 0.4373, 0, 0.1023], ["Mg", "4i", 0.4596, 0, 0.3604], ["Ge", "4i", 0.1098, 0, 0.8134], ["Ge", "4i", 0.3511, 0, 0.4775], ["Ge", "4i", 0.3786, 0, 0.8464]], "relaxed_in": "r²SCAN", "before_relaxation": {"source": "a calculated one from the Materials Project", "space_group": "C2/m", "cell": {"a": 16.545, "b": 4.413, "c": 12.469, "beta": 122.29}, "sites": [["Sm", "4i", 0.1301, 0, 0.3388], ["Sm", "4i", 0.2334, 0, 0.1133], ["Mg", "2a", 0, 0, 0], ["Mg", "4i", 0.1902, 0, 0.6527], ["Mg", "4i", 0.4369, 0, 0.1026], ["Mg", "4i", 0.4595, 0, 0.3605], ["Ge", "4i", 0.111, 0, 0.8136], ["Ge", "4i", 0.3503, 0, 0.4793], ["Ge", "4i", 0.379, 0, 0.8468]]}}, "notes_on_the_results": {"notes": ["The relaxed crystal is itself among the listed phases, one from the Materials Project, and the Materials Project or the COD lists a sample in its space group."]}, "run_times": {"relaxation_and_ground_state": ["The learned potential PET-OMat, first guess at the structure, which DFT may not use (17 atoms): 10 s on 4 vCPUs (AMD EPYC).", "Our DFT code, r²SCAN single point (17 atoms, 36 k-points, spin-polarised): 72 s on 4 vCPUs (AMD EPYC).", "Our DFT code, r²SCAN single point, 15 runs: from 8 s (17 atoms, 108 k-points, light settings) to 2.7 min (17 atoms, 240 k-points, spin-polarised) on 16 vCPUs (AMD EPYC), summing to 11 min.", "Our DFT code, r²SCAN relaxation (17 atoms, 108 k-points, 5 steps): 14 s on 16 vCPUs (AMD EPYC).", "Our DFT code, r²SCAN single point with band energies (17 atoms, 120 k-points, bands at 184 k-points): 27 s on 16 vCPUs (AMD EPYC).", "Together these used 3.1 vCPU-hours."]}}